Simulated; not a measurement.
{"material": "YRh₂ on GaSb(110)", "family": "metallic compounds on III–V and II–VI semiconductors", "design": {"semiconductor": "GaSb", "face": "(110)", "contact": "YRh2"}, "name": "YRh₂ on GaSb(110)", "semiconductor": "GaSb", "semiconductor_face": "(110)", "contact": "YRh2", "contact_structure": "relaxed from COD 1537870", "contact_space_group": "Fd-3m", "spin": "none, so any magnetic order is left out", "terminating_element": null, "segregated_element": null, "method": "Periodic cells of alternating semiconductor and contact, each with two interfaces and its own orientation of the contact, which takes the strain. The learned potential PET-MAD chose each cell's endings and arrangement. Our DFT code then relaxed all but the semiconductor's middle in r²SCAN (PAW, 480 eV). A barrier joins r²SCAN's Fermi level to the bulk's HSE06 band edges through the electrostatic potential in that middle, with spin–orbit coupling in the valence edge. It and the interface energy are means of the cell's two interfaces. The interface energy is against the bulk semiconductor and the strained contact, whose strain energy is the learned potential's, at the chemical potentials given, which are in the middle of any range that is left free, and against the pure element for any added atoms. That with no reservoir has each cell at the potentials that favour it least, of those that the two crystals allow. A relaxation has settled once its forces are under 0.12 eV/Å and the next step promises under 0.03 eV, or once they are under 0.35 eV/Å and two steps have gained under 0.03 eV.", "check_against_measurements": {"summary": "This method failed its comparison with measurements on such contacts. Against 47 published barriers of cleanly laid contacts on III–V crystals, nearly all pure metals and two on an antimony-covered face, it was 0.30 eV off (root mean square), and 0.19 eV too low on average. The difference between two contacts on one crystal was 0.22 eV off, which is worse than the 0.17 eV of predicting none, though the difference between two semiconductors under one metal did beat that. These compounds, the ordered alloys and interface energies are unchecked. So these values are this method's, and aren't known to be a real contact's.", "properties": {}}, "notes": ["every interface is clean and at 0 K; the search lets the outer 3 to 4 Å of each crystal mix, which for a reactive metal can take up most or all of the contact, as that may be only 11 Å thick", "the search is short and can miss the lowest arrangement, and the barriers have no image lowering or band bending", "the k-mesh is shifted to leave out the zone's centre, so states at a band's very edge aren't sampled; a negative barrier means that the Fermi level lies in the band, and its size is rough", "VASP supplied the band edges' small steps from the k-mesh to the true extrema, and the spin–orbit shift"], "caution": "Some of these results are doubtful; see the notes after them.", "electron_barrier_eV": 0.24, "hole_barrier_eV": 0.3, "hse06_band_gap_eV": 0.54, "interface_energy_J_per_m2": 0.12, "interface_energy_with_no_reservoir_J_per_m2": 0.79, "values_are": "means over the cells", "cells_without_a_result": 0, "barrier_standard_error_eV": 0.14, "barrier_standard_error_is": "from the 0.14 eV by which such a contact's cells usually scatter", "chemical_potentials_against_the_elements_eV": {"Ga": -0.23, "Sb": -0.23, "Y": -1.18, "Rh": -0.59}, "cells": [{"contact_face": "(110)", "contact_strains_percent": [0.2, 0.2], "area_angstrom2": 79.8, "formula": "Ga35Rh43Sb34Y27", "electron_barrier_eV": 0.24, "hole_barrier_eV": 0.3, "interface_energy_J_per_m2": 0.12, "k_mesh": [4, 4, 1], "largest_force_eV_per_angstrom": 0.101, "relaxation_settled": true, "thickest_mixed_layer_angstrom": 3.0, "contact_atoms": 70, "contact_atoms_over_3.6_angstrom_from_the_semiconductors": 42, "structure_from_the_learned_potential": {"lattice_angstrom": [[4.336, 6.132, 0.0], [-8.672, 6.132, 0.0], [2.176, -4.752, 40.294]], "species": ["Y", "Y", "Y", "Rh", "Y", "Rh", "Rh", "Rh", "Rh", "Rh", "Rh", "Rh", "Y", "Y", "Rh", "Rh", "Y", "Rh", "Y", "Rh", "Ga", "Ga", "Sb", "Ga", "Y", "Ga", "Sb", "Sb", "Sb", "Ga", "Sb", "Sb", "Ga", "Ga", "Ga", "Sb", "Sb", "Sb", "Sb", "Ga", "Ga", "Ga", "Sb", "Sb", "Sb", "Ga", "Ga", "Ga", "Sb", "Sb", "Sb", "Ga", "Ga", "Ga", "Sb", "Sb", "Sb", "Ga", "Ga", "Ga", "Sb", "Sb", "Sb", "Ga", "Ga", "Ga", "Sb", "Sb", "Sb", "Ga", "Ga", "Ga", "Ga", "Sb", "Ga", "Sb", "Ga", "Sb", "Ga", "Sb", "Ga", "Ga", "Sb", "Sb", "Y", "Y", "Sb", "Ga", "Sb", "Sb", "Ga", "Y", "Rh", "Rh", "Rh", "Ga", "Y", "Y", "Y", "Rh", "Rh", "Rh", "Rh", "Y", "Rh", "Rh", "Rh", "Rh", "Y", "Y", "Y", "Rh", "Rh", "Rh", "Rh", "Rh", "Rh", "Y", "Y", "Rh", "Rh", "Y", "Y", "Rh", "Rh", "Rh", "Rh", "Rh", "Rh", "Y", "Y", "Rh", "Rh", "Y", "Y", "Rh", "Rh", "Rh", "Rh"], "cartesian_positions_angstrom": [[-5.05, 4.366, -15.656], [0.458, 7.476, -15.572], [-3.934, 10.534, -15.494], [-2.312, 5.882, -15.577], [-0.635, 1.342, -15.446], [-0.087, 4.369, -15.465], [-4.508, 7.422, -15.458], [-6.627, 9.006, -15.389], [-2.284, 8.18, -14.301], [-2.272, 3.651, -14.12], [2.072, 5.158, -14.067], [-6.678, 6.728, -14.022], [-0.615, 5.856, -13.072], [-4.015, 5.789, -13.033], [-2.296, 10.45, -13.046], [-0.14, 8.918, -12.986], [-4.995, 9.102, -12.81], [2.068, 7.525, -12.704], [0.33, 2.542, -12.563], [-4.398, 11.934, -12.25], [1.93, 5.348, -11.592], [-2.332, 3.689, -11.611], [-2.356, 7.93, -11.605], [-6.506, 6.5, -11.477], [0.395, 7.78, -10.246], [-6.455, 8.9, -9.956], [-4.466, 4.931, -9.945], [-0.072, 4.524, -9.879], [-4.442, 10.881, -9.821], [-2.242, 9.47, -9.46], [-2.136, 1.715, -7.723], [-6.52, 7.673, -7.594], [-4.332, 6.151, -7.591], [4.254, 6.196, -7.556], [0.143, 6.117, -7.544], [-2.111, 7.638, -7.541], [-4.336, 4.599, -5.42], [-4.336, 10.731, -5.42], [0.0, 4.599, -5.42], [-2.168, 9.198, -5.42], [-6.504, 9.198, -5.42], [-2.168, 3.066, -5.42], [-2.168, 7.665, -3.252], [-6.504, 7.665, -3.252], [-2.168, 1.533, -3.252], [-4.336, 6.132, -3.252], [-4.336, 12.264, -3.252], [0.0, 6.132, -3.252], [-4.336, 4.599, -1.084], [-4.336, 10.731, -1.084], [0.0, 4.599, -1.084], [-2.168, 9.198, -1.084], [-6.504, 9.198, -1.084], [-2.168, 3.066, -1.084], [-2.168, 7.665, 1.084], [-6.504, 7.665, 1.084], [-2.168, 1.533, 1.084], [-4.336, 6.132, 1.084], [4.336, 6.132, 1.084], [0.0, 6.132, 1.084], [-4.336, 4.599, 3.252], [-4.336, 10.731, 3.252], [0.0, 4.599, 3.252], [-2.168, 9.198, 3.252], [-6.504, 9.198, 3.252], [-2.168, 3.066, 3.252], [-2.168, 7.665, 5.42], [-6.504, 7.665, 5.42], [-2.168, 1.533, 5.42], [-4.336, 6.132, 5.42], [4.336, 6.132, 5.42], [0.0, 6.132, 5.42], [-2.156, 3.12, 7.533], [0.006, 4.62, 7.568], [-2.15, 9.203, 7.57], [-4.35, 10.703, 7.618], [-6.529, 9.153, 7.63], [-4.33, 4.657, 7.668], [-0.102, 6.226, 9.672], [2.157, 7.623, 9.671], [-4.335, 6.465, 9.813], [-4.38, 12.167, 9.876], [-2.12, 7.964, 9.898], [-6.641, 7.829, 9.964], [-3.002, 4.138, 11.287], [-6.319, 4.75, 11.31], [-0.084, 4.81, 11.912], [-0.98, 2.161, 12.075], [-4.662, 11.104, 12.594], [-4.307, 6.657, 12.784], [-0.287, 8.027, 12.931], [-6.752, 8.549, 13.108], [-4.382, 4.177, 13.762], [-6.666, 5.704, 14.018], [-0.295, 1.091, 14.102], [-2.322, 2.716, 14.292], [-3.026, 8.937, 14.348], [1.572, 5.738, 14.363], [-1.788, 5.748, 14.392], [-0.127, 8.074, 15.446], [-0.175, 3.455, 15.429], [-4.516, 6.418, 15.527], [-4.379, 11.172, 15.583], [-7.066, 7.43, 16.579], [2.052, 4.23, 16.762], [-4.474, 8.812, 16.825], [-2.298, 7.315, 16.822], [-0.117, 5.775, 16.832], [-1.761, 10.42, 16.898], [-2.878, 4.218, 16.971], [2.658, 7.288, 16.972], [-0.122, 3.46, 18.082], [-4.44, 6.527, 18.176], [-0.141, 8.054, 18.161], [-4.466, 11.108, 18.173], [-4.468, 4.222, 19.521], [-0.096, 1.165, 19.468], [1.493, 5.717, 19.484], [-2.855, 8.835, 19.503], [-2.29, 2.7, 19.503], [-6.631, 5.77, 19.467], [-6.096, 8.798, 19.438], [-1.743, 5.79, 19.532], [-0.109, 8.075, 20.85], [-4.458, 11.14, 20.839], [-4.472, 6.501, 20.858], [-0.109, 3.491, 20.756], [-4.459, 8.816, 22.12], [-0.134, 5.771, 22.142], [-2.855, 4.232, 22.181], [-7.16, 7.283, 22.127], [-2.295, 7.302, 22.155], [2.045, 4.218, 22.121], [2.601, 7.317, 22.085], [-1.748, 10.365, 22.169], [-4.423, 6.561, 23.55], [-0.174, 3.436, 23.412], [-4.428, 11.073, 23.511], [-0.168, 8.078, 23.541]]}, "structure_relaxed_in_r2scan": {"lattice_angstrom": [[4.336, 6.132, 0.0], [-8.672, 6.132, 0.0], [2.194, -4.75, 40.308]], "species": ["Y", "Y", "Y", "Rh", "Y", "Rh", "Rh", "Rh", "Rh", "Rh", "Rh", "Rh", "Y", "Y", "Rh", "Rh", "Y", "Rh", "Y", "Rh", "Ga", "Ga", "Sb", "Ga", "Y", "Ga", "Sb", "Sb", "Sb", "Ga", "Sb", "Sb", "Ga", "Ga", "Ga", "Sb", "Sb", "Sb", "Sb", "Ga", "Ga", "Ga", "Sb", "Sb", "Sb", "Ga", "Ga", "Ga", "Sb", "Sb", "Sb", "Ga", "Ga", "Ga", "Sb", "Sb", "Sb", "Ga", "Ga", "Ga", "Sb", "Sb", "Sb", "Ga", "Ga", "Ga", "Sb", "Sb", "Sb", "Ga", "Ga", "Ga", "Ga", "Sb", "Ga", "Sb", "Ga", "Sb", "Ga", "Sb", "Ga", "Ga", "Sb", "Sb", "Y", "Y", "Sb", "Ga", "Sb", "Sb", "Ga", "Y", "Rh", "Rh", "Rh", "Ga", "Y", "Y", "Y", "Rh", "Rh", "Rh", "Rh", "Y", "Rh", "Rh", "Rh", "Rh", "Y", "Y", "Y", "Rh", "Rh", "Rh", "Rh", "Rh", "Rh", "Y", "Y", "Rh", "Rh", "Y", "Y", "Rh", "Rh", "Rh", "Rh", "Rh", "Rh", "Y", "Y", "Rh", "Rh", "Y", "Y", "Rh", "Rh", "Rh", "Rh"], "cartesian_positions_angstrom": [[-5.074, 4.35, -15.634], [0.445, 7.488, -15.555], [-3.934, 10.546, -15.478], [-2.304, 5.88, -15.622], [-0.666, 1.328, -15.397], [-0.102, 4.382, -15.502], [-4.513, 7.418, -15.535], [-6.611, 9.016, -15.47], [-2.33, 8.12, -14.298], [-2.276, 3.674, -14.19], [2.036, 5.125, -14.112], [-6.66, 6.79, -14.049], [-0.615, 5.854, -13.044], [-4.014, 5.824, -13.057], [-2.315, 10.459, -13.104], [-0.154, 8.915, -13.003], [-5.009, 9.106, -12.787], [2.055, 7.53, -12.685], [0.31, 2.531, -12.471], [-4.397, 11.948, -12.228], [1.944, 5.309, -11.627], [-2.371, 3.741, -11.684], [-2.349, 7.964, -11.595], [-6.484, 6.477, -11.503], [0.451, 7.786, -10.262], [-6.446, 8.923, -9.958], [-4.436, 4.912, -9.954], [-0.028, 4.547, -9.868], [-4.427, 10.869, -9.802], [-2.219, 9.491, -9.429], [-2.125, 1.718, -7.7], [-6.516, 7.664, -7.592], [-4.326, 6.148, -7.59], [4.254, 6.195, -7.55], [0.139, 6.141, -7.531], [-2.112, 7.647, -7.532], [-4.336, 4.599, -5.42], [-4.336, 10.731, -5.42], [0.0, 4.599, -5.42], [-2.168, 9.198, -5.42], [-6.504, 9.198, -5.42], [-2.168, 3.066, -5.42], [-2.168, 7.665, -3.252], [-6.504, 7.665, -3.252], [-2.168, 1.533, -3.252], [-4.336, 6.132, -3.252], [-4.336, 12.264, -3.252], [0.0, 6.132, -3.252], [-4.336, 4.599, -1.084], [-4.336, 10.731, -1.084], [0.0, 4.599, -1.084], [-2.168, 9.198, -1.084], [-6.504, 9.198, -1.084], [-2.168, 3.066, -1.084], [-2.168, 7.665, 1.084], [-6.504, 7.665, 1.084], [-2.168, 1.533, 1.084], [-4.336, 6.132, 1.084], [4.336, 6.132, 1.084], [0.0, 6.132, 1.084], [-4.336, 4.599, 3.252], [-4.336, 10.731, 3.252], [0.0, 4.599, 3.252], [-2.168, 9.198, 3.252], [-6.504, 9.198, 3.252], [-2.168, 3.066, 3.252], [-2.168, 7.665, 5.42], [-6.504, 7.665, 5.42], [-2.168, 1.533, 5.42], [-4.336, 6.132, 5.42], [4.336, 6.132, 5.42], [0.0, 6.132, 5.42], [-2.167, 3.111, 7.525], [-0.001, 4.615, 7.568], [-2.163, 9.191, 7.562], [-4.359, 10.702, 7.613], [-6.54, 9.147, 7.628], [-4.342, 4.641, 7.607], [-0.106, 6.229, 9.671], [2.134, 7.662, 9.671], [-4.38, 6.327, 9.798], [-4.395, 12.191, 9.862], [-2.192, 7.901, 9.864], [-6.624, 7.801, 9.952], [-2.959, 4.191, 11.311], [-6.272, 4.647, 11.343], [-0.04, 4.823, 11.922], [-0.986, 2.193, 12.096], [-4.639, 11.107, 12.589], [-4.36, 6.655, 12.883], [-0.339, 8.075, 13.005], [-6.759, 8.562, 13.03], [-4.373, 4.19, 13.8], [-6.681, 5.715, 14.013], [-0.314, 1.079, 14.104], [-2.323, 2.711, 14.312], [-3.062, 8.973, 14.379], [1.578, 5.715, 14.383], [-1.782, 5.758, 14.393], [-0.129, 8.041, 15.513], [-0.185, 3.489, 15.484], [-4.449, 6.491, 15.582], [-4.408, 11.162, 15.629], [-7.055, 7.464, 16.494], [2.059, 4.24, 16.846], [-4.433, 8.838, 16.932], [-2.283, 7.319, 16.887], [-0.115, 5.777, 16.883], [-1.73, 10.468, 16.858], [-2.888, 4.206, 16.951], [2.676, 7.315, 16.951], [-0.141, 3.453, 18.128], [-4.466, 6.51, 18.21], [-0.11, 8.07, 18.208], [-4.431, 11.158, 18.193], [-4.463, 4.23, 19.534], [-0.099, 1.173, 19.516], [1.504, 5.736, 19.499], [-2.829, 8.853, 19.504], [-2.284, 2.698, 19.543], [-6.628, 5.772, 19.514], [-6.104, 8.793, 19.434], [-1.743, 5.783, 19.529], [-0.114, 8.083, 20.872], [-4.455, 11.128, 20.83], [-4.464, 6.501, 20.866], [-0.112, 3.496, 20.782], [-4.456, 8.812, 22.105], [-0.115, 5.779, 22.138], [-2.842, 4.237, 22.185], [-7.156, 7.292, 22.134], [-2.296, 7.296, 22.133], [2.053, 4.212, 22.124], [2.604, 7.307, 22.115], [-1.753, 10.358, 22.205], [-4.411, 6.603, 23.539], [-0.152, 3.46, 23.424], [-4.442, 11.055, 23.483], [-0.187, 8.057, 23.552]]}}], "notes_on_the_results": {"notes": ["in its cell the two crystals have mixed, so the interface isn't abrupt: the barrier there is that of the mixed layer found, and not of the contact's own crystal and face, and the interface energy includes the heat of that reaction, as far as this thin cell and short search let it go", "the search could add or remove atoms at the chemical potentials given, as if from a reservoir, and the interface energy includes what that gained; had the two crystals been their only source, with pure elements left over, the same cells would give 0.79 J/m², or less if those elements reacted in turn", "the calculated gap is 0.2 to 0.4 eV narrower than the measured one"]}, "run_times": ["structure search with the learned potential PET-MAD (139 atoms): 1,196 s on 16 vCPUs (AMD EPYC).", "r²SCAN relaxation in our DFT code (139 atoms): 251 s on 16 vCPUs (Intel Xeon).", "r²SCAN single point in our DFT code (139 atoms): 1,602 s on 60 vCPUs (Intel Xeon)."]}